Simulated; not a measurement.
{"material": "amorphous Si₆₉Sr₃₁ oxynitride with 30% N", "family": "silicate glasses and oxynitrides", "design": {"base": "Si", "second": "Sr", "second_percent": 31, "third": null, "third_percent": 0, "fourth": null, "fourth_percent": 0, "nitrogen": 30}, "nominal_atomic_percent": {"N": 17.85, "O": 41.65, "Si": 27.94, "Sr": 12.55}, "method": "The learned potential PET-MAD-S 1.6 cooled 6 melts of about 101 atoms (starting temperature 3900 to 4400 K) at 86 to 97 K/ps, with its pressure corrected to DFT's, to 45% of their starting temperature, and then to 300 K in a few ps. r²SCAN+rVV10 then relaxed each glass's atoms and volume at 0 K. Springs kept the hot anions from pairing. So fast a quench leaves more disorder than a real glass has, and the composition may really crystallise or unmix. VASP then calculated the cells in r²SCAN+rVV10 at one k-point, without spin. A cell counts as relaxed if no force is over 0.15 eV/Å. A learned potential proposes how the ions follow a strain or a field, and directions in which it slides are pinned. That can leave one cell's modulus a fifth too high. The moduli are Voigt's averages, an upper bound. Neighbours are counted within 1.32 times the cation's usual distance to its three nearest anions, and their means are over the cations. The mean bond length averages each kind of bond's median. The formation energy is from the elements' crystals and molecules, whose runs had their own cutoff and k-meshes, with no correction. The electrons' responses are plain r²SCAN's. The spectrum is of independent electrons on a finer mesh, with the empty bands raised by HSE06's shift. Tauc's line is fitted where α is 30,000 to 200,000 per cm, and no gap is given where it ends well below the cells' lowest transitions. The index is at 633 nm, from ε∞ in a finite field, with that spectrum's dispersion.", "check_against_measurements": {"summary": "Against measurements on dense films and bulk glasses of oxides and oxynitrides, this method's mean error, and its root-mean-square error in a change, were: density 1% low and 5% (45 cases); Young's modulus 18% low and 21% (29 cases); index 1% high and 3% (34 cases); dielectric constant κ 3% low and 37% (76 cases); Tauc gap 13% low and 23% (31 cases, and 1 with no value). Over amorphous materials of all sorts, they were 1% high and 2% for 50 bond lengths, and 1% high and 13% for 53 coordination numbers. No formation energy or thermal conductivity was compared.", "properties": {"density": {"bar": "met", "least_change_taken_as_resolved": "12%"}, "Young's modulus": {"bar": "missed, with an error in a change of 21% (23% among films), against a bar of 11% and 64% for predicting no change", "least_change_taken_as_resolved": "26%"}, "refractive index": {"bar": "missed, with an error in a change of 4.1% among films, against a bar of 3.5% and 19% for predicting no change", "least_change_taken_as_resolved": "7%"}, "dielectric constant κ": {"bar": "missed, with an error in a change of 37% (45% among films), against a bar of 15% and 90% for predicting no change", "least_change_taken_as_resolved": "45%"}, "Tauc gap": {"bar": "missed, with an error in a change of 23%, against a bar of 9% and 39% for predicting no change", "least_change_taken_as_resolved": "26%"}, "mean bond length": {"bar": "missed, with an error in a change of 2.7% among films, against a bar of 2% and 22% for predicting no change", "least_change_taken_as_resolved": "4%"}, "mean coordination number": {"bar": "missed, with an error in a change of 13% (15% among films), against a bar of 10% and 69% for predicting no change", "least_change_taken_as_resolved": "17%"}}}, "density_g_per_cm3": {"mean": 3.364, "standard_error": 0.031, "cells": 6}, "youngs_modulus_gpa": {"mean": 88.573, "standard_error": 5.258, "cells": 6}, "refractive_index": {"mean": 1.734, "standard_error": 0.005, "cells": 4}, "static_dielectric_constant": {"mean": 9.111, "standard_error": 0.24, "cells": 4}, "tauc_gap_ev": {"mean": 5.29, "standard_error": 0.041, "cells": 4}, "mean_coordination": {"mean": 4.898, "standard_error": 0.057, "cells": 6}, "mean_bond_length_angstrom": {"mean": 2.099, "standard_error": 0.013, "cells": 6}, "formation_energy_ev_per_atom": {"mean": -2.513, "standard_error": 0.009, "cells": 6}, "reuss_lower_bound_on_youngs_modulus_gpa": 79.139, "neighbours": {"N": {"Si": {"number": 2.352, "median_distance_angstrom": 1.701}, "Sr": {"number": 1.306, "median_distance_angstrom": 2.756}}, "O": {"Si": {"number": 1.679, "median_distance_angstrom": 1.655}, "Sr": {"number": 1.516, "median_distance_angstrom": 2.614}}, "Si": {"N": {"number": 1.503, "median_distance_angstrom": 1.701}, "O": {"number": 2.503, "median_distance_angstrom": 1.655}}, "Sr": {"N": {"number": 1.855, "median_distance_angstrom": 2.756}, "O": {"number": 5.026, "median_distance_angstrom": 2.614}}}, "spectrum": {"note": "Near and below the gap it includes the defect states that so fast a quench leaves.", "photon_energy_ev": [4.3, 4.8, 5.3, 5.8, 6.3, 6.8, 7.3, 7.8, 8.3], "epsilon_2": [0.003, 0.011, 0.064, 0.144, 0.314, 0.67, 1.034, 1.489, 1.988]}, "notes_on_the_results": {"remarks": ["HSE06's highest filled and lowest empty levels at Γ, which may be a defect's, lie 3.91, 4.54, 4.06, 4.23 eV apart in the cells. It puts the six levels on each side of the gap 0.96 eV further apart, on average, than r²SCAN does.", "Tauc's line is fitted to the cells' mean r²SCAN spectrum of independent electrons, raised by that much, where α is 30,000 to 200,000 cm⁻¹. α first reaches 10,000 cm⁻¹ at 5.35 eV and 100,000 cm⁻¹ at 6.75 eV.", "The cells' own indices are 1.738, 1.719, 1.740, 1.739, and those cells' mean density is 3.402 g/cm³."]}, "run_times": ["melt and quench on the learned potential PET-MAD-S 1.6 (with VASP's single points, to correct its pressure), 6 runs (99 to 102 atoms): 4,866 to 6,027 s each on 4 vCPUs (AMD EPYC).", "r²SCAN+rVV10 relaxation in VASP, 6 runs (99 to 102 atoms): 265 to 3,467 s each on 16 vCPUs (AMD EPYC, Intel Xeon).", "r²SCAN response to a field in VASP, 4 runs (99 to 101 atoms): 611 to 2,295 s each on 16 vCPUs (AMD EPYC, Intel Xeon).", "r²SCAN+rVV10 force constants in VASP, 4 runs (99 to 101 atoms): 677 to 958 s each on 16 vCPUs (AMD EPYC).", "r²SCAN+rVV10 elastic constants in VASP, 6 runs (99 to 102 atoms): 642 to 1,678 s each on 16 vCPUs (AMD EPYC, Intel Xeon).", "HSE06 levels in VASP, 4 runs (99 to 101 atoms): 208 to 275 s each on 16 vCPUs (AMD EPYC).", "r²SCAN optical spectrum in VASP, 4 runs (99 to 101 atoms): 349 to 1,387 s each on 16 vCPUs (AMD EPYC, Intel Xeon)."]}